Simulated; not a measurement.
{"formula": "SrAg2Sn2", "space_group": "I4/mmm", "property": "surface energy and work function", "of": {"face": "(0 0 1)", "terminations": ["Sr, with Sn at 1.41 Å beneath it as cut", "Sn, with 2 Ag at 1.50 Å beneath it as cut"]}, "method": {"name": "r²SCAN on a slab", "program": "dft", "known_error": "In our r²SCAN tests, work functions were 0.2 eV too low on average and up to 0.7 (37 faces of 16 crystals), and five elements' mean surface energies within 21% of measurement; compounds' are untested."}, "notes": ["The surface stress is rough: in our test on one face of a metal, it went from 0.8 to 1.9 N/m with the mesh and the thickness.", "The cut breaks 18.1 Sr–Ag (3.74 Å), 18.1 Sr–Sn (3.61 Å) and 4.5 Sn–Sn (2.82 Å) bonds per nm², for the two new faces together.", "The slab's two sides differ, so its energy and stress are their means, and any pair of numbers is in the order of the terminations.", "The slab is bare and stoichiometric. A learned potential (PET-OMat) chose its cut and starting positions, from which r²SCAN relaxed it, with its middle held. A reconstruction may have been missed, and no other thickness was tried.", "The values leave out spin–orbit coupling."], "values": {"mean_surface_energy_J_per_m2": 0.83, "work_function_eV": [2.53, 4.3], "mean_tensile_surface_stress_averaged_over_directions_N_per_m": -0.4, "outer_atoms_move_out_from_slab_middle_A": [{"Sr": -0.51}, {"Sn": -0.27}]}, "structure": {"cell": {"a": 4.697, "c": 11.631}, "sites": [["Sr", "2a", 0, 0, 0], ["Ag", "4d", 0, 0.5, 0.25], ["Sn", "4e", 0, 0, 0.3787]], "relaxed_in": "r²SCAN", "starting_structure": "a measured one from the Crystallography Open Database", "slab": {"atoms": 30, "thickness_A": 17.4, "surface_cell": {"a": 4.7, "b": 9.39, "gamma": 90.0}}}, "ground_state": {"method": "r²SCAN", "program": "dft", "energy_above_hull_meV_per_atom": 0, "magnetic_order": "none"}, "notes_on_the_results": {"notes": ["Relaxing doubles the face's cell.", "Another cut of this face gives 0.83 J/m².", "Another cut of this face gives 0.9 J/m²."]}, "run_times": {"this_property": ["The learned potential PET-OMat, first guess at the structure, which DFT may not use (5 atoms): 10 s on 4 vCPUs (AMD EPYC).", "The learned potential PET-OMat, screening and relaxations of candidate slabs, 3 runs (at most 112 atoms): from 56 s (1 face) to 3.6 min (13 faces) on 16 vCPUs, summing to 5.5 min.", "r²SCAN relaxation in a fixed cell, 6 runs (cell with vacuum): from 43 s (30 atoms, 36 k-points, 5 steps) to 82 s (40 atoms, 24 k-points, 7 steps) on 16 vCPUs (AMD EPYC), summing to 6.5 min.", "r²SCAN single point, 10 runs: from 23 s (10 atoms, 972 k-points) to 98 s (20 atoms, 144 k-points, cell with vacuum) on 16 vCPUs (AMD EPYC), summing to 9.2 min.", "r²SCAN single point, 2 runs (5 atoms): 61 s (2,160 k-points) and 87 s (1,584 k-points) on 4 vCPUs (AMD EPYC).", "Together these used 5.8 vCPU-hours.", "These runs were for 6 cuts of its faces together."]}}